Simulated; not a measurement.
{"formula": "SrSi(PO4)2", "space_group": "C2/m", "property": "infrared spectrum", "method": {"name": "r²SCAN, from the harmonic vibrations at Γ and the Born charges", "program": "dft", "known_error": "In our tests of r²SCAN on 200 measured infrared and Raman lines of 41 crystals, half of the frequencies were within 1.6% and nine in ten within 7%, soft ones worst, but no intensity was compared with a measurement."}, "notes": ["By symmetry, the optical modes are 9Ag + 6Bg, seen in Raman spectra alone; and 7Au + 11Bu, seen in infrared spectra alone.", "Only a few kinds of bond are examined in naming a mode's motion, so it may also stretch others.", "The lines are at their harmonic, transverse frequencies. Stability away from Γ wasn't calculated. Intensities are areas, averaged over directions and for a mole of the formula as it's written. A relative one has the largest as 100, and is null where symmetry forbids the line. Brackets give the direction of the field that is absorbed. Only the main shares of the kinetic energy are given.", "The remaining notes are on the crystal's structure and ground state.", "The gap in r²SCAN is typically 20 to 30% too narrow, by our tests."], "caution": "Some of these results are doubtful; see the notes after them.", "values": {"infrared_active_lines": 18, "strongest_line_cm-1": 991, "its_intensity_km_per_mol": 1845, "total_intensity_km_per_mol": 9657, "highest_polar_longitudinal_frequency_cm-1": 1268, "lines": [{"frequency_cm-1": 79, "symmetry": "Au (∥ b)", "relative_intensity": 6, "raman_active": false, "kinetic_energy": "Sr 67%, O 23%"}, {"frequency_cm-1": 103, "symmetry": "Bu (⊥ b)", "relative_intensity": 3, "raman_active": false, "kinetic_energy": "Sr 71%, O 16%"}, {"frequency_cm-1": 128, "symmetry": "Bg", "relative_intensity": null, "raman_active": true, "kinetic_energy": "O 100%", "motion": "turns PO₄ groups"}, {"frequency_cm-1": 176, "symmetry": "Bu (⊥ b)", "relative_intensity": 12, "raman_active": false, "kinetic_energy": "Sr 67%, O 25%"}, {"frequency_cm-1": 206, "symmetry": "Au (∥ b)", "relative_intensity": 1, "raman_active": false, "kinetic_energy": "O 91%", "motion": "turns PO₄ groups"}, {"frequency_cm-1": 208, "symmetry": "Ag", "relative_intensity": null, "raman_active": true, "kinetic_energy": "O 73%, P 27%", "motion": "shifts PO₄ groups"}, {"frequency_cm-1": 224, "symmetry": "Bg", "relative_intensity": null, "raman_active": true, "kinetic_energy": "O 75%, P 25%", "motion": "shifts PO₄ groups"}, {"frequency_cm-1": 261, "symmetry": "Ag", "relative_intensity": null, "raman_active": true, "kinetic_energy": "O 79%, P 21%", "motion": "shifts PO₄ groups"}, {"frequency_cm-1": 261, "symmetry": "Bu (⊥ b)", "relative_intensity": 6, "raman_active": false, "kinetic_energy": "O 90%", "motion": "turns PO₄ groups"}, {"frequency_cm-1": 300, "symmetry": "Bg", "relative_intensity": null, "raman_active": true, "kinetic_energy": "O 98%", "motion": "turns PO₄ groups"}, {"frequency_cm-1": 304, "symmetry": "Au (∥ b)", "relative_intensity": 0, "raman_active": false, "kinetic_energy": "O 99%", "motion": "turns PO₄ groups"}, {"frequency_cm-1": 418, "symmetry": "Ag", "relative_intensity": null, "raman_active": true, "kinetic_energy": "O 76%, P 24%"}, {"frequency_cm-1": 431, "symmetry": "Au (∥ b)", "relative_intensity": 78, "raman_active": false, "kinetic_energy": "Si 49%, O 45%"}, {"frequency_cm-1": 440, "symmetry": "Bu (⊥ b)", "relative_intensity": 9, "raman_active": false, "kinetic_energy": "O 89%", "motion": "bends PO₄ groups"}, {"frequency_cm-1": 473, "symmetry": "Bu (⊥ b)", "relative_intensity": 34, "raman_active": false, "kinetic_energy": "Si 52%, O 35%"}, {"frequency_cm-1": 494, "symmetry": "Ag", "relative_intensity": null, "raman_active": true, "kinetic_energy": "O 99%", "motion": "bends PO₄ groups"}, {"frequency_cm-1": 502, "symmetry": "Au (∥ b)", "relative_intensity": 0, "raman_active": false, "kinetic_energy": "O 94%", "motion": "bends PO₄ groups"}, {"frequency_cm-1": 526, "symmetry": "Bg", "relative_intensity": null, "raman_active": true, "kinetic_energy": "O 97%", "motion": "bends PO₄ groups"}, {"frequency_cm-1": 548, "symmetry": "Bu (⊥ b)", "relative_intensity": 20, "raman_active": false, "kinetic_energy": "O 69%, P 30%", "motion": "bends PO₄ groups"}, {"frequency_cm-1": 559, "symmetry": "Ag", "relative_intensity": null, "raman_active": true, "kinetic_energy": "O 67%, P 33%", "motion": "bends PO₄ groups"}, {"frequency_cm-1": 587, "symmetry": "Bg", "relative_intensity": null, "raman_active": true, "kinetic_energy": "O 67%, P 33%", "motion": "bends PO₄ groups"}, {"frequency_cm-1": 617, "symmetry": "Bu (⊥ b)", "relative_intensity": 43, "raman_active": false, "kinetic_energy": "Si 73%, O 24%", "motion": "stretches Si–O"}, {"frequency_cm-1": 639, "symmetry": "Au (∥ b)", "relative_intensity": 2, "raman_active": false, "kinetic_energy": "O 45%, Si 28%, P 27%", "motion": "bends PO₄ groups"}, {"frequency_cm-1": 681, "symmetry": "Ag", "relative_intensity": null, "raman_active": true, "kinetic_energy": "O 84%, P 16%", "motion": "bends PO₄ groups"}, {"frequency_cm-1": 727, "symmetry": "Bu (⊥ b)", "relative_intensity": 22, "raman_active": false, "kinetic_energy": "O 44%, Si 28%, P 27%", "motion": "bends PO₄ groups"}, {"frequency_cm-1": 957, "symmetry": "Bg", "relative_intensity": null, "raman_active": true, "kinetic_energy": "O 63%, P 37%", "motion": "stretches P–O antisymmetrically"}, {"frequency_cm-1": 991, "symmetry": "Au (∥ b)", "relative_intensity": 100, "raman_active": false, "kinetic_energy": "O 61%, P 38%", "motion": "stretches P–O antisymmetrically"}, {"frequency_cm-1": 1016, "symmetry": "Ag", "relative_intensity": null, "raman_active": true, "kinetic_energy": "O 74%, P 26%", "motion": "stretches P–O antisymmetrically"}, {"frequency_cm-1": 1028, "symmetry": "Bu (⊥ b)", "relative_intensity": 33, "raman_active": false, "kinetic_energy": "O 85%", "motion": "stretches P–O"}, {"frequency_cm-1": 1079, "symmetry": "Ag", "relative_intensity": null, "raman_active": true, "kinetic_energy": "O 88%", "motion": "stretches P–O"}, {"frequency_cm-1": 1093, "symmetry": "Bu (⊥ b)", "relative_intensity": 60, "raman_active": false, "kinetic_energy": "O 69%, P 29%", "motion": "stretches P–O antisymmetrically"}, {"frequency_cm-1": 1156, "symmetry": "Bu (⊥ b)", "relative_intensity": 94, "raman_active": false, "kinetic_energy": "O 70%, P 29%", "motion": "stretches P–O antisymmetrically"}, {"frequency_cm-1": 1226, "symmetry": "Ag", "relative_intensity": null, "raman_active": true, "kinetic_energy": "O 60%, P 40%", "motion": "stretches P–O antisymmetrically"}]}, "structure": {"cell": {"a": 7.774, "b": 4.973, "c": 7.264, "beta": 94.26}, "sites": [["Sr", "2a", 0, 0, 0], ["Si", "2c", 0, 0, 0.5], ["P", "4i", 0.3654, 0, 0.7017], ["O", "4i", 0.2199, 0, 0.5502], ["O", "4i", 0.3135, 0, 0.8977], ["O", "8j", 0.0213, 0.2471, 0.3238]], "relaxed_in": "r²SCAN", "starting_structure": "a calculated one from the Open Quantum Materials Database"}, "ground_state": {"method": "r²SCAN", "program": "dft", "energy_above_hull_meV_per_atom": 0, "magnetic_order": "none"}, "notes_on_the_results": {"notes": ["The second strongest line, at 1156 cm⁻¹, is 94% as strong as the strongest, so a small error could make them change places.", "The Born charges, as means over directions and each element's atoms, are 2.55 for Sr, 4.24 for Si, 3.55 for P and −1.74 for O. A line's dipole needn't follow from the mean Born charges, since their principal values run from −2.88 to −1.09 for O."]}, "run_times": {"this_property": ["r²SCAN DFPT Γ-point phonons, permittivity and Born charges with their ground state (12 atoms, 64 k-points, further k-points of its own for the field's response): 16 s on 16 vCPUs (AMD EPYC)."]}}